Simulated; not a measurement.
{"formula": "BiVO4", "space_group": "I4_1/a", "property": "the band gap in LAK, TASK, mTASK or HLE17, semilocal stand-ins for a hybrid", "method": {"name": "a meta-GGA made for gaps, starting from the crystal as relaxed in r²SCAN", "program": "VASP 6.6.1", "settings": {"functional": "mTASK"}, "run_in": "mTASK", "in_general": "Each meta-GGA is self-consistent on the ground state's structure and magnetic order, without spin–orbit coupling. In our tests against measured gaps, mean errors for s–p semiconductors and wide-gap insulators were: TASK +0.1 and −0.5 eV, mTASK +0.4 and +0.5, LAK −0.2 and −2.4, HLE17 −0.3 and −1.7, and r²SCAN −0.6 and −2.5. All were low for oxides with empty d shells, and TASK averaged −0.7 in oxides and fluorides. VASP gives the levels, and our own scripts find the band edges. Any check in GPAW calls Libxc through a wrapper of our own for LAK and HLE17, and makes some of its PAW files afresh.", "caveats": ["With Tl, Pb or Bi, mTASK's gaps lay 1.0 eV over the measured ones on average in our six tests, partly for want of spin–orbit coupling."]}, "notes": ["With Tl, Pb or Bi, mTASK's gaps lay 1.0 eV over the measured ones on average in our six tests, partly for want of spin–orbit coupling."], "values": {"band_gap_in_mTASK_in_eV": 2.89, "excess_of_the_least_direct_gap_over_the_band_gap_in_mTASK_in_eV": 0.09}, "structure": {"origin_choice": 2, "cell": {"a": 5.121, "c": 11.624}, "sites": [["Bi", "4a", 0, 0.25, 0.125], ["V", "4b", 0, 0.25, 0.625], ["O", "16f", 0.1391, -0.001, 0.2963]], "relaxed_in": "r²SCAN", "starting_structure": "a calculated one from the Materials Project"}, "notes_on_the_results": {"notes": ["Band gap in mTASK, by VASP, on the structure that r²SCAN gave: 2.89 eV, indirect, from a point near k = (0.33, 0.35, 0) to a point near k = (0.09, 0.51, 0). The least direct gap is 2.99 eV, at a point near k = (0.12, 0.46, 0). Here k is in the reciprocal axes of the conventional cell.", "Band gap in r²SCAN itself, by our DFT code in the ground state: 2.42 eV, indirect, from a point near k = (0.32, 0.35, 0) to a point near k = (0.09, 0.5, 0)."]}, "run_times": {"this_calculation": ["VASP, mTASK ground state and band-edge search (12 atoms, 75 k-points): 5.7 min on 16 vCPUs (AMD EPYC)."]}}